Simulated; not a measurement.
{"formula": "La2YTe4", "space_group": "Imma", "property": "Bader charges", "method": {"name": "r²SCAN+rVV10, with Bader's analysis of the density", "program": "our DFT code", "known_error": "In our tests on over 100 crystals, our DFT code's and VASP's mean charges of an element differed by 0.01 e in the median, and by about 0.3 e at most, in perchlorates, where our DFT code's match a calculation with all the electrons."}, "notes": ["Sites are numbered by element in the order of the structure's list, and are given only where an element's atoms differ by 0.05 e or more.", "A Bader charge is not an oxidation state: in a salt it's usually smaller, and in an alloy it also counts how the atoms share the space.", "Our own script averages the atoms' charges, and gives any maximum of the density on a bond between two like atoms of a non-metal or metalloid to those atoms.", "Electrons between the atoms, as in an electride, count as an atom's unless the density has a maximum there.", "The values leave out spin–orbit coupling."], "values": {"mean_charges_e": {"La": 1.64, "Y": 1.79, "Te": -1.27}, "charges_of_unlike_sites_e": {"Te1": -1.33, "Te2": -1.21}, "mean_basin_volumes_Å3": {"La": 23.8, "Y": 17.0, "Te": 46.1}}, "structure": {"cell": {"a": 8.881, "b": 9.009, "c": 12.475}, "sites": [["La", "4a", 0, 0, 0], ["La", "4c", 0.25, 0.25, 0.25], ["Y", "4d", 0.25, 0.25, 0.75], ["Te", "8h", 0, 0.0103, 0.7395], ["Te", "8i", 0.2415, 0.25, 0.5051]], "relaxed_in": "r²SCAN+rVV10", "starting_structure": "a calculated one from the Alexandria database"}, "ground_state": {"method": "r²SCAN+rVV10", "program": "our DFT code", "energy_above_hull_meV_per_atom": 51, "magnetic_order": "none"}, "run_times": {"this_property": ["Our DFT code, r²SCAN+rVV10 single point with Bader charges (14 atoms, 192 k-points): 24 s on 16 vCPUs (AMD EPYC)."]}}